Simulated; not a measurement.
{"formula": "Tm3B5O12", "space_group": "Pmna", "property": "point defect", "of": {"defect": "Zr on Tm's site", "site": ["Tm", "4e", 0.1323, 0, 0]}, "method": {"name": "r²SCAN supercell at one k-point, searched from several starting structures in PBEsol, corrected for its size, and set against HSE06's band edges", "program": "VASP 6.6.1, with our DFT code for the band edges and the permittivity, our DFT code for the search for higher spins, and pydefect 0.10.1 for the correction", "known_error": "Twenty donors' levels were 0.15 eV from measured ones on average, but the seven deeper than 0.1 eV were 0.4 off and the worst 1.4; formation energies were 0.5 eV off for Schottky and Frenkel pairs, nearly all in halides, and a like calculation of neutral oxygen vacancies was 0.8 eV off."}, "notes": ["Charges from +1 to −1 were calculated, in a supercell of 160 atoms whose images lie 9.1 Å apart. There, at one mean-value k-point, away from Γ, VASP relaxed nine defect structures with PBEsol, and then, with r²SCAN, the best at each charge that the defect held. A relaxation stops, often at its first step in the second functional, once it is predicted to gain under 4 meV more in the first or 8 meV in the second, and that gain is counted. One that runs out of steps may have up to 50 meV left. The size correction (after Kumagai and Oba) uses a static permittivity of 9.5 to 9.9 by axis. Of two sites it is on the one that is lowest at a charge of +1, by 0.24 eV in PBEsol. Its other charges were started only there, and on another site its levels may differ.", "Aligned by the mean electrostatic potential, HSE06's valence-band top lies 0.82 eV below r²SCAN's, and its conduction-band bottom 0.38 eV above r²SCAN's, whose gap is 5.97 eV with the supercell's settings. The 4f electrons of Tm are held in the core, so any band edge, level or trapping that they would bring is left out. Unless it is said below, a deep level stays put while those edges move, so its depth changes by that edge's shift.", "Where Zr has a partly filled d or f shell, its levels are less sure, since r²SCAN misplaces such a shell.", "The remaining notes are on the crystal's structure and ground state.", "The measured crystal that matches it was made under high pressure, and may be only metastable at normal pressure.", "Tm is calculated as trivalent, with its 4f electrons held in the core, so their moment and levels are left out. Its PAW file is pslibrary's, regenerated with an added f projector that was set by agreement with VASP.", "The gap in r²SCAN is usually too narrow, but the 4f levels that are left out, above all Pr's and Tb's, can really lie inside a wide gap, and make the real one narrower still."], "structure": {"cell": {"a": 12.738, "b": 4.569, "c": 12.42}, "sites": [["Tm", "4e", 0.1323, 0, 0], ["Tm", "8i", 0.1354, -0.0019, 0.3065], ["B", "4f", 0.3384, 0.5, 0], ["B", "4h", 0, 0.4567, 0.6263], ["B", "4h", 0, 0.4626, 0.8506], ["B", "8i", 0.2019, 0.4678, 0.1509], ["O", "4g", 0.25, 0.3402, 0.25], ["O", "4h", 0, 0.2417, 0.9301], ["O", "4h", 0, 0.2399, 0.3602], ["O", "4h", 0, 0.3034, 0.7386], ["O", "8i", 0.095, 0.3392, 0.1452], ["O", "8i", 0.0959, 0.3346, 0.5743], ["O", "8i", 0.2042, 0.2212, 0.8483], ["O", "8i", 0.2332, 0.3085, 0.4356]], "relaxed_in": "r²SCAN", "starting_structure": "a measured one from the Crystallography Open Database"}, "values": {"host_band_gap_eV": 7.17, "stable_charges": [1, 0, -1], "transition_levels": [{"charges": "+1/0", "above_valence_band_eV": 4.91, "below_conduction_band_eV": 2.26}, {"charges": "0/-1", "above_valence_band_eV": 6.96, "below_conduction_band_eV": 0.21}], "formation_energy_with_fermi_level_at_valence_band_top_eV": {"+1": -3.74, "0": 1.17, "-1": 8.13}, "formation_energy_with_fermi_level_in_mid_gap_eV": -0.16, "growth_for_these_energies": {"favours_the_defect": "most", "chemical_potentials_from_elements_at_0_K_eV": {"Zr": -2.82, "Tm": -4.38}, "in_equilibrium_with": ["the phases into which the crystal would decompose, in its place", "solid TmB₃O₆ from the Materials Project", "solid ZrB₂ from the Materials Project", "solid ZrO₂ from the Materials Project"]}, "unpaired_electrons_outside_4f_shells": {"+1": 0, "0": 1, "-1": null}, "capture_of_a_carrier": {"charge_before": 0, "captures": "hole", "zero_phonon_line_eV": 4.91, "relaxation_energy_eV": 0.95, "mean_phonon_energy_meV": 96, "huang_rhys_factor": 10.0, "classical_barrier_to_nonradiative_capture_eV": 4.12, "emission_peak_if_radiative_eV": 3.96, "emission_width_at_300_K_eV": 0.73}}, "ground_state": {"method": "r²SCAN", "program": "our DFT code", "energy_above_hull_meV_per_atom": 5, "magnetic_order_without_4f_moments": "none"}, "notes_on_the_results": {"notes": ["At a charge of +1, it has 8 O at 2.08 to 2.37 Å, where Tm had 8 O at 2.19 to 2.42 Å. At a charge of 0, with one unpaired electron and 92% of the atoms' spin on one Zr, it has 8 O at 2.19 to 2.42 Å, where Tm had 8 O at 2.19 to 2.42 Å. At a charge of −1, with two unpaired electrons and 77% of the atoms' spin on one Zr, it has 8 O at 2.23 to 2.48 Å, where Tm had 8 O at 2.19 to 2.42 Å.", "These energies put the crystal 5 meV per atom above its competing phases of other formulas, which is within the functional's error, so it is taken as level with them, which narrows the chemical potentials' range or fixes them.", "Where a closed shell's last filled and first empty orbitals lay close in energy and were at least partly localised, our DFT code relaxed it in r²SCAN both without spin and as a triplet. For the charge of −1, where they lay 0.27 eV apart, the triplet was then relaxed in VASP too, and there it lies 0.13 eV lower than the closed shell, and so takes its place. So the spin at −1 is unsure in r²SCAN. No state with opposed spins and no net moment was sought.", "At a charge of 0 the defect can capture a hole from the valence-band top, which frees 4.91 eV. The atoms then move, by 1.2 amu^½ Å in mass-weighted distance, and give 0.95 eV to phonons, so the emission peaks at 3.96 eV. Of that relaxation, 0.32 eV is the correction for the cell's size, mostly for the ions' polarisation beyond it. The motion and its forces are only those within the cell. By the forces that set off that motion, the phonons' mean energy is 96 meV, and so the Huang–Rhys factor is 10.0. That makes the band 0.71 eV wide at half its height in the cold, and 0.73 eV at 300 K. The two states' parabolas cross 4.1 eV up, which is the classical barrier to capture without light. Any error in HSE06's gap passes into these energies. Stiff modes rule the phonons' mean energy, so the Huang–Rhys factor is a lower bound. The hole is taken from its band's edge, though by this method it first traps itself in this crystal, by 1.05 eV, which would lower the zero-phonon line by as much. In our tests in GaN, this method's emission peaks were 0.15 to 0.9 eV too low.", "O₂ is taken as no richer than at 1000 K and 1 bar, and all else is at 0 K. With the Fermi level less than 3.74 eV above the valence-band top its energy is below zero, so it would form until it had pushed the Fermi level back.", "The level (0/−1) lies inside r²SCAN's own conduction band, and would leave the gap if it moved with that edge to HSE06's. By this method, the last electron at a charge of −1 is bound hardly more deeply, if at all, than one that traps itself in the perfect crystal, which gains 0.36 eV with its self-interaction avoided. So it may belong or pass to the host, and that charge may not be stable. Each charge's spin was chosen in PBEsol, unless a triplet was run as above, and at a k-point that splits degenerate levels, so a higher one may be the true one. Only the nearest neighbours are listed, so longer bonds may be left out. HSE06 often makes so wide a gap too narrow, by a few tenths of an eV or, in the widest, by over 2 eV, so levels may lie further from one edge or both than is given, and one just inside the true gap may be missed. The edges' error also passes into the formation energies of charged states, and of those with a shallow or localised carrier."]}, "run_times": {"this_property": ["Our DFT code, r²SCAN single point (80 atoms, 12 k-points): 53 s on 16 vCPUs (Intel Xeon).", "Our DFT code, HSE06 single point with band energies (80 atoms, 8 k-points, bands at 2 k-points): 10 min on 32 vCPUs (Intel Xeon).", "Our DFT code, r²SCAN single point with band energies (80 atoms, 32 k-points, bands at 4 k-points): 40 s on 16 vCPUs (Intel Xeon).", "Our DFT code, r²SCAN DFPT Γ-point phonons, permittivity and Born charges with their ground state (80 atoms, 12 k-points): 76 min on 16 vCPUs (Intel Xeon).", "pydefect, finite-size charge corrections, 13 runs: 3 to 4 s each on 4 vCPUs (AMD EPYC), summing to 43 s.", "Our DFT code, r²SCAN relaxation of a supercell's atoms, to compare its spins, 2 runs (160 atoms, 1 k-point): 2.8 min (3 steps) and 9.8 min (spin-polarised, 5 steps) on 4 vCPUs (Intel Xeon).", "Its runs, timed or not, include those on the perfect crystal, and any on an element, but not those behind its hull of competing phases."]}}